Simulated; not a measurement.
{"formula": "Sr3Ga3TaSi2O14", "space_group": "P321", "property": "infrared spectrum", "method": {"name": "r²SCAN, from the harmonic vibrations at Γ and the Born charges", "program": "dft", "known_error": "In our tests of r²SCAN on 200 measured infrared and Raman lines of 41 crystals, half of the frequencies were within 1.6% and nine in ten within 7%, soft ones worst, but no intensity was compared with a measurement."}, "notes": ["By symmetry, the optical modes are 10A1, seen in Raman spectra alone; 12A2, seen in infrared spectra alone; and 22E, seen in both Raman and infrared spectra.", "Only a few kinds of bond are examined in naming a mode's motion, so it may also stretch others.", "The lines are at their harmonic, transverse frequencies. Stability away from Γ wasn't calculated. Intensities are areas, averaged over directions and for a mole of the formula as it's written. A relative one has the largest as 100, and is null where symmetry forbids the line. Brackets give the direction of the field that is absorbed. Only the main shares of the kinetic energy are given.", "The values leave out spin–orbit coupling.", "The remaining notes are on the crystal's structure and ground state.", "In a wide-gap oxide of Ti, V, Nb, Ta, Mo or W, the gap in r²SCAN is typically 0 to 15% below the measured edge of absorption, by our tests."], "caution": "Some of these results are doubtful; see the notes after them.", "structure": {"cell": {"a": 8.306, "c": 5.079}, "sites": [["Sr", "3e", 0.4282, 0, 0], ["Ga", "3f", 0.7457, 0, 0.5], ["Ta", "1a", 0, 0, 0], ["Si", "2d", "1/3", "2/3", 0.5357], ["O", "2d", "1/3", "2/3", 0.2214], ["O", "6g", 0.0949, 0.2218, 0.2311], ["O", "6g", 0.167, 0.6927, 0.6692]], "relaxed_in": "r²SCAN", "starting_structure": "a measured one from the Crystallography Open Database"}, "values": {"infrared_active_lines": 34, "strongest_line_cm-1": 873, "its_intensity_km_per_mol": 2211, "total_intensity_km_per_mol": 16459, "highest_polar_longitudinal_frequency_cm-1": 1034, "lines": [{"frequency_cm-1": 63, "symmetry": "A2 (∥ c)", "relative_intensity": 7, "raman_active": false, "kinetic_energy": "O 70%, Sr 20%", "motion": "turns SiO₄ groups"}, {"frequency_cm-1": 96, "symmetry": "E (⊥ c)", "relative_intensity": 4, "raman_active": true, "kinetic_energy": "Sr 78%"}, {"frequency_cm-1": 97, "symmetry": "A2 (∥ c)", "relative_intensity": 3, "raman_active": false, "kinetic_energy": "O 38%, Ta 31%, Sr 23%"}, {"frequency_cm-1": 112, "symmetry": "E (⊥ c)", "relative_intensity": 1, "raman_active": true, "kinetic_energy": "Ga 44%, Sr 23%, O 22%"}, {"frequency_cm-1": 121, "symmetry": "E (⊥ c)", "relative_intensity": 7, "raman_active": true, "kinetic_energy": "Sr 70%, O 15%"}, {"frequency_cm-1": 125, "symmetry": "A1", "relative_intensity": null, "raman_active": true, "kinetic_energy": "Sr 79%"}, {"frequency_cm-1": 131, "symmetry": "A2 (∥ c)", "relative_intensity": 3, "raman_active": false, "kinetic_energy": "Sr 71%, Ga 18%"}, {"frequency_cm-1": 146, "symmetry": "E (⊥ c)", "relative_intensity": 3, "raman_active": true, "kinetic_energy": "Ga 33%, O 29%, Sr 26%"}, {"frequency_cm-1": 153, "symmetry": "A2 (∥ c)", "relative_intensity": 14, "raman_active": false, "kinetic_energy": "O 55%, Sr 21%"}, {"frequency_cm-1": 158, "symmetry": "E (⊥ c)", "relative_intensity": 6, "raman_active": true, "kinetic_energy": "Sr 33%, O 32%, Ta 23%"}, {"frequency_cm-1": 183, "symmetry": "E (⊥ c)", "relative_intensity": 57, "raman_active": true, "kinetic_energy": "O 56%, Ga 24%"}, {"frequency_cm-1": 194, "symmetry": "E (⊥ c)", "relative_intensity": 0, "raman_active": true, "kinetic_energy": "O 57%, Sr 21%"}, {"frequency_cm-1": 195, "symmetry": "A1", "relative_intensity": null, "raman_active": true, "kinetic_energy": "O 48%, Ga 39%"}, {"frequency_cm-1": 205, "symmetry": "A1", "relative_intensity": null, "raman_active": true, "kinetic_energy": "O 62%, Si 21%", "motion": "shifts SiO₄ groups"}, {"frequency_cm-1": 227, "symmetry": "E (⊥ c)", "relative_intensity": 0, "raman_active": true, "kinetic_energy": "O 48%, Ga 46%"}, {"frequency_cm-1": 239, "symmetry": "A2 (∥ c)", "relative_intensity": 11, "raman_active": false, "kinetic_energy": "Ga 58%, O 18%"}, {"frequency_cm-1": 244, "symmetry": "A1", "relative_intensity": null, "raman_active": true, "kinetic_energy": "O 83%"}, {"frequency_cm-1": 254, "symmetry": "E (⊥ c)", "relative_intensity": 2, "raman_active": true, "kinetic_energy": "O 65%, Ga 29%"}, {"frequency_cm-1": 260, "symmetry": "A2 (∥ c)", "relative_intensity": 25, "raman_active": false, "kinetic_energy": "O 58%, Sr 24%"}, {"frequency_cm-1": 283, "symmetry": "A2 (∥ c)", "relative_intensity": 1, "raman_active": false, "kinetic_energy": "Ga 43%, Ta 24%, O 23%"}, {"frequency_cm-1": 292, "symmetry": "E (⊥ c)", "relative_intensity": 22, "raman_active": true, "kinetic_energy": "O 88%"}, {"frequency_cm-1": 302, "symmetry": "E (⊥ c)", "relative_intensity": 0, "raman_active": true, "kinetic_energy": "O 78%"}, {"frequency_cm-1": 326, "symmetry": "E (⊥ c)", "relative_intensity": 10, "raman_active": true, "kinetic_energy": "O 85%"}, {"frequency_cm-1": 346, "symmetry": "A1", "relative_intensity": null, "raman_active": true, "kinetic_energy": "O 67%, Ga 30%"}, {"frequency_cm-1": 435, "symmetry": "E (⊥ c)", "relative_intensity": 94, "raman_active": true, "kinetic_energy": "O 88%", "motion": "bends SiO₄ groups"}, {"frequency_cm-1": 450, "symmetry": "E (⊥ c)", "relative_intensity": 4, "raman_active": true, "kinetic_energy": "O 93%"}, {"frequency_cm-1": 475, "symmetry": "E (⊥ c)", "relative_intensity": 0, "raman_active": true, "kinetic_energy": "O 88%"}, {"frequency_cm-1": 505, "symmetry": "A2 (∥ c)", "relative_intensity": 7, "raman_active": false, "kinetic_energy": "O 87%"}, {"frequency_cm-1": 515, "symmetry": "E (⊥ c)", "relative_intensity": 46, "raman_active": true, "kinetic_energy": "O 79%"}, {"frequency_cm-1": 546, "symmetry": "E (⊥ c)", "relative_intensity": 3, "raman_active": true, "kinetic_energy": "O 61%, Si 28%", "motion": "bends SiO₄ groups"}, {"frequency_cm-1": 554, "symmetry": "A1", "relative_intensity": null, "raman_active": true, "kinetic_energy": "O 99%"}, {"frequency_cm-1": 587, "symmetry": "E (⊥ c)", "relative_intensity": 5, "raman_active": true, "kinetic_energy": "O 71%, Si 17%"}, {"frequency_cm-1": 595, "symmetry": "A2 (∥ c)", "relative_intensity": 99, "raman_active": false, "kinetic_energy": "O 75%", "motion": "stretches Ga–O"}, {"frequency_cm-1": 601, "symmetry": "A1", "relative_intensity": null, "raman_active": true, "kinetic_energy": "O 80%, Si 18%", "motion": "bends SiO₄ groups"}, {"frequency_cm-1": 627, "symmetry": "A2 (∥ c)", "relative_intensity": 41, "raman_active": false, "kinetic_energy": "O 88%", "motion": "stretches Ga–O"}, {"frequency_cm-1": 662, "symmetry": "E (⊥ c)", "relative_intensity": 72, "raman_active": true, "kinetic_energy": "O 94%", "motion": "stretches Ga–O"}, {"frequency_cm-1": 698, "symmetry": "E (⊥ c)", "relative_intensity": 0, "raman_active": true, "kinetic_energy": "O 91%", "motion": "stretches Ga–O"}, {"frequency_cm-1": 810, "symmetry": "A1", "relative_intensity": null, "raman_active": true, "kinetic_energy": "O 98%", "motion": "stretches Ga–O"}, {"frequency_cm-1": 873, "symmetry": "E (⊥ c)", "relative_intensity": 100, "raman_active": true, "kinetic_energy": "O 64%, Si 36%", "motion": "stretches Si–O antisymmetrically"}, {"frequency_cm-1": 888, "symmetry": "A2 (∥ c)", "relative_intensity": 4, "raman_active": false, "kinetic_energy": "O 98%", "motion": "stretches Si–O symmetrically"}, {"frequency_cm-1": 892, "symmetry": "A1", "relative_intensity": null, "raman_active": true, "kinetic_energy": "O 98%", "motion": "stretches Si–O symmetrically"}, {"frequency_cm-1": 930, "symmetry": "E (⊥ c)", "relative_intensity": 39, "raman_active": true, "kinetic_energy": "O 67%, Si 33%", "motion": "stretches Si–O antisymmetrically"}, {"frequency_cm-1": 993, "symmetry": "A2 (∥ c)", "relative_intensity": 53, "raman_active": false, "kinetic_energy": "O 56%, Si 44%", "motion": "stretches Si–O antisymmetrically"}, {"frequency_cm-1": 999, "symmetry": "A1", "relative_intensity": null, "raman_active": true, "kinetic_energy": "O 57%, Si 43%", "motion": "stretches Si–O antisymmetrically"}]}, "ground_state": {"method": "r²SCAN", "program": "dft", "energy_above_hull_meV_per_atom": 0, "magnetic_order": "none"}, "notes_on_the_results": {"notes": ["The second strongest line, at 595 cm⁻¹, is 99% as strong as the strongest, so a small error could make them change places.", "The Born charges, as means over directions and each element's atoms, are 2.52 for Sr, 2.97 for Ga, 5.94 for Ta, 3.11 for Si and −2.05 for O. A line's dipole needn't follow from the mean Born charges, since their principal values run from −3.47 to −1.32 for O."]}, "run_times": {"this_property": ["r²SCAN DFPT Γ-point phonons, permittivity and Born charges with their ground state (23 atoms, 36 k-points, further k-points of its own for the field's response): 43 s on 16 vCPUs (AMD EPYC)."]}}